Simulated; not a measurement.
{"formula": "MnHfSb2O8", "space_group": "Cmmm", "property": "surface energy and band edges", "of": {"face": "(1 0 0)", "termination": "2 O, with MnHfSb2O4 at 1.39 Å beneath it as cut"}, "method": {"name": "r²SCAN+U (U = 1.7 eV on Mn) on a slab, with HSE06 for the band edges that are marked so", "program": "dft"}, "notes": ["The cut breaks 9.2 Sb–O (1.95 Å) bonds per nm², for the two new faces together.", "With a U, the d or f electrons at a face may have several states, and no other was sought.", "The slab is bare and stoichiometric. A learned potential (PET-OMat) chose its cut and starting positions, from which r²SCAN+U relaxed it, with its middle held.", "The values leave out spin–orbit coupling.", "The remaining notes are on the crystal's structure and ground state.", "In our tests on oxides of divalent Mn or Ni, the gap in r²SCAN with a U was mostly too narrow, by up to 1.8 eV.", "r²SCAN+U can choose the wrong magnetic order, or give one to a crystal that really has none."], "caution": "Some of these results are doubtful; see the notes after them.", "structure": {"cell": {"a": 6.668, "b": 6.902, "c": 6.286}, "sites": [["Mn", "2a", 0, 0, 0], ["Hf", "2d", 0, 0, 0.5], ["Sb", "4l", 0, 0.5, 0.2463], ["O", "4i", 0, 0.3145, 0], ["O", "4j", 0, 0.3108, 0.5], ["O", "8o", 0.2084, 0, 0.261]], "relaxed_in": "r²SCAN+U (U = 1.7 eV on Mn)", "starting_structure": "a calculated one from the Alexandria database", "slab": {"atoms": 144, "thickness_A": 20.0, "surface_cell": {"a": 9.34, "b": 9.34, "gamma": 84.7}}}, "values": {"surface_energy_J_per_m2": null, "ionisation_energy_eV": null, "electron_affinity_eV": null}, "ground_state": {"method": "r²SCAN+U", "program": "dft", "energy_above_hull_meV_per_atom": 29, "magnetic_order": "antiferromagnetic"}, "notes_on_the_results": {"notes": ["The slab, or the cell that it's set against, may not have kept the crystal's state of spins and orbitals, since the slab has under a quarter of that cell's gap. So its figures are unreliable, and none is given as a value."], "on_the_method": {"known_error": "None applies, since it gives no value."}}, "run_times": {"this_property": ["The learned potential PET-OMat, first guess at the structure, which DFT may not use (24 atoms): 8 s on 4 vCPUs (AMD EPYC).", "The learned potential PET-OMat, screening and relaxations of candidate slabs, 5 runs: from 8 s (at most 96 atoms) to 6.5 min (at most 96 atoms, 8 faces) on 16 vCPUs (AMD EPYC), summing to 20 min.", "r²SCAN+U relaxation in a fixed cell, 8 runs (spin-polarised, cell with vacuum): from 73 s (72 atoms, 9 k-points, 5 steps) to 11 min (192 atoms, 6 k-points, 8 steps) on 16 vCPUs (AMD EPYC), summing to 38 min.", "r²SCAN+U single point, 16 runs (spin-polarised): from 17 s (24 atoms, 99 k-points) to 11 min (192 atoms, 9 k-points, cell with vacuum) on 16 vCPUs (AMD EPYC), summing to 50 min.", "r²SCAN+U single point with band energies, 5 runs (spin-polarised): from 15 s (24 atoms, 81 k-points, bands at 1 k-point) to 19 min (192 atoms, 9 k-points, bands at 12 k-points, cell with vacuum) on 16 vCPUs (AMD EPYC), summing to 42 min.", "r²SCAN+U single point with band energies (24 atoms, 30 k-points, bands at 1 k-point, spin-polarised): 28 s on 4 vCPUs (AMD EPYC).", "HSE06 single point with band energies (24 atoms, 30 k-points, bands at 3 k-points, spin-polarised): 52 s on 16 vCPUs (AMD EPYC).", "HSE06 single point, 4 runs (4 k-points, spin-polarised, cell with vacuum): from 5.2 min (72 atoms) to 20 min (120 atoms) on 16 vCPUs (AMD EPYC), summing to 53 min.", "Together these used 55 vCPU-hours.", "These runs were for 4 cuts of its faces together."]}}